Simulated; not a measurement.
{"step": "BHOC(CF3)(CHC(CF3)(O))* → hfac* + BH*", "abbreviations": {"hfac": "hexafluoroacetylacetonate, C5HO2F6"}, "face": "Rh(100)", "about": "Part of a network of reactions for the thermal atomic layer deposition of Rh on itself. The slab was cut from the crystal at rev-vdW-DF2's lattice (a = 3.811 Å), and is 7.6 Å thick, with its lowest 60% of atoms held. In rev-vdW-DF2 its surface energy is 14% above that of the lowest face that was tried, (111). In rev-vdW-DF2's tests of this slab with Cl, CO and an adatom, a finer k-mesh than the energies' moved an energy of adsorption by up to 0.01 eV (0.6%), a wider cell (where the site was the same) by 0.007 eV (0.4%), and more held layers by 0.02 eV (1.1%), where the percentages are of those energies' mean size.", "method": "Plane-wave PAW DFT in our DFT code. rev-vdW-DF2 made the structures and vibrations, from starts that learned potentials proposed, and r²SCAN+rVV10, optB88-vdW and RPBE are single points on those structures. optB88-vdW is close kin to rev-vdW-DF2, so their agreement shows little, and RPBE has no dispersion, so it binds large fragments too weakly. A star marks what is adsorbed. Each fragment is alone in its cell on a clean face, where a film that grows is crowded and rough. Energies are electronic, with no zero-point energy unless they say so. The slab is Rh125, with its lowest 75 atoms held, in a cell of 1.82 nm² by 25 Å, with a dipole correction. Its k-mesh is 2×2 shifted for structures and 3×3 shifted for energies, which are extrapolated from a Gaussian smearing of 0.2 eV. Each energy had a search for lower electronic states. rev-vdW-DF2's also tested for a magnet, and the other methods have spin only where it found one. Wavenumbers are with the slab held still, so by the reduced mass the stretch of a bond to one of its atoms is too low, by up to about half where that atom is much the lighter. Reactants and products are each at their lowest found, and apart, from runs that aren't among those timed here. Atoms count as bonded within 1.22 times the sum of their covalent radii plus 0.1 Å, and hollows of different stacking aren't told apart.", "search": "The learned potential PET-MAD began 18 scans and 40 guesses with the bonds half made, and refined the lowest, which it also tried at 24 other places. Another learned potential climbed from 32 copies of the lowest tops. DFT tried 2 of the lowest paths, and a lower one may exist. Moves between sites and conformers are taken to be faster than the step. One calculator jumped between all these structures, which is the likely cause of any warning on its trajectory's energy.", "known_errors": ["Against 15 barriers of small molecules on Ru, Rh, Ir and NiAl, derived from measurements (three are those of functionals that match molecular beams, one of them RPBE), the mean absolute error was 0.41 eV (46% of the mean size) in rev-vdW-DF2, 0.50 (55%) in r²SCAN+rVV10, 0.35 (39%) in optB88-vdW and 0.16 (18%) in RPBE. On average rev-vdW-DF2 put the 7 from the gas 0.56 eV (77%) too low, the 5 splittings on the surface 0.29 eV (31%) too low and the 3 recombinations 0.28 eV (22%) too high. In rev-vdW-DF2, 29 differences between them of over 0.2 eV (0.87 on average) were 58% off, and 86% had the right sign. So rev-vdW-DF2 missed our pass mark (0.2 eV and 25%, with differences under 50% off and 85% right in sign). RPBE met it. Trends between faces are barely tested. No measured case had a halogen, a precursor or a large ligand, or was on Mo or a silicide.", "A random 162 steps were searched again on PET-MAD alone, about three times as hard and from another seed. In rev-vdW-DF2 its top was over 0.1 eV lower (about 14% of a typical barrier) in 24, and that much higher in 11. Only 10 of the lower ones were converged saddles that lead to the products, and those were at most 0.5 eV lower.", "As a test of the program alone, VASP made r²SCAN+rVV10 single points on the same structures for 1099 steps of smaller fragments without spin. Its barriers differed from our DFT code's by a mean 0.004 eV (0.6% of their mean size), and by at most 0.03."], "outcome": "The top is a saddle that was converged on DFT's forces, with a negative curvature along its mode. DFT relaxations from its two sides gave the structures before and after it. Those could stop at 0.05 eV/Å, so either may be a shelf and no true minimum.", "top_above_the_reactants_eV": {"rev-vdW-DF2": 0.7, "r²SCAN+rVV10": 0.72, "optB88-vdW": 0.75, "RPBE": 0.78, "range": "0.08 eV, 11% of their mean size (0.05 eV without RPBE)"}, "reaction_energy_eV": {"rev-vdW-DF2": -0.28, "r²SCAN+rVV10": -0.37, "optB88-vdW": -0.27, "RPBE": -0.4, "range": "0.13 eV, 39% of their mean size (0.10 eV without RPBE)", "signs": "agree"}, "rates": {"about": "By transition-state theory, at kT/h over the highest in free energy of the top and the two sides, with no tunnelling, diffusion or count of equivalent paths. Where two fragments meet, a constant is per site, and is to be multiplied by both coverages. The adsorbate's atoms vibrate harmonically on a rigid slab, with imaginary modes and those under 50 cm⁻¹ raised to that, which understates the entropy of what is loosely bound.", "°C": [200, 300, 400], "forward": {"rev-vdW-DF2_zero_point_change_to_the_top_eV": -0.06, "rev-vdW-DF2_prefactor_over_the_top_at_300_°C_per_s": "5.3e+12", "log10_rate_constant_per_s": {"rev-vdW-DF2": [5.8, 7.1, 7.9], "r²SCAN+rVV10": [5.7, 6.9, 7.8], "optB88-vdW": [5.3, 6.6, 7.6], "RPBE": [5.0, 6.4, 7.3], "range": [0.8, 0.7, 0.6], "range_without_RPBE": [0.5, 0.5, 0.3]}}, "backward": {"rev-vdW-DF2_zero_point_change_to_the_top_eV": -0.06, "rev-vdW-DF2_prefactor_over_the_top_at_300_°C_per_s": "1.3e+12", "log10_rate_constant_per_s": {"rev-vdW-DF2": [2.2, 4.0, 5.2], "r²SCAN+rVV10": [1.1, 3.0, 4.4], "optB88-vdW": [1.8, 3.6, 4.9], "RPBE": [0.1, 2.2, 3.7], "range": [2.1, 1.8, 1.5], "range_without_RPBE": [1.1, 1.0, 0.8]}}}, "in_rev-vdW-DF2": {"apart": {"BHOC(CF3)(CHC(CF3)(O))*": "B to 4 Rh; H to 2 Rh; C to 1 Rh (×3); O to 2 Rh", "BH*": "B to 5 Rh; H to 1 Rh", "hfac*": "O to 1 Rh (×2); C to 1 Rh (×2); C to 2 Rh"}, "along_the_path": {"before": {"eV_against_the_top_on_the_structures_mesh": -0.49, "parting_B1–O3_Å": 1.44, "bonded": "B to 4 Rh; H to 2 Rh; C to 1 Rh (×3); O to 2 Rh"}, "top": {"eV_against_the_top_on_the_structures_mesh": 0.0, "parting_B1–O3_Å": 2.0, "bonded": "B to 5 Rh; H to 2 Rh; O to 1 Rh; C to 1 Rh (×3); O to 2 Rh"}, "after": {"eV_against_the_top_on_the_structures_mesh": -0.65, "parting_B1–O3_Å": 2.85, "bonded": "B to 5 Rh; H to 2 Rh; O to 1 Rh; C to 1 Rh (×3); O to 2 Rh"}}, "at_the_top": {"bonds_to_the_slab_Å": {"B1–Rh(s)": [2.06, 2.08, 2.1, 2.12, 2.52], "H2–Rh(s)": [1.86, 1.92], "O3–Rh(s)": [2.13], "C4–Rh(s)": [2.18], "C5–Rh(s)": [2.09], "C7–Rh(s)": [2.1], "O8–Rh(s)": [2.13, 2.21]}, "own_bonds_Å": {"B1–H2": 1.43, "O3–C4": 1.38, "C4–C5": 1.5, "C5–C7": 1.51, "C7–O8": 1.41, "C7–C9": 1.54, "C9–F10": 1.35, "C9–F11": 1.36, "C9–F12": 1.36, "C4–C13": 1.54, "C13–F14": 1.36, "C13–F15": 1.36, "C13–F16": 1.35}, "bader_charge_e": -0.91, "bader_charges_e": {"B1": 0.5, "O3": -0.94, "C4": 0.51, "C5": -0.1, "C7": 0.44, "O8": -0.92, "C9": 1.75, "F10": -0.63, "F11": -0.64, "F12": -0.61, "C13": 1.75, "F14": -0.64, "F15": -0.61, "F16": -0.64}, "work_function_eV": {"clean": 5.37, "with_it": 5.75}, "d_band_centre_of_the_bonded_atoms_when_clean_eV": -1.76, "largest_move_of_a_slab_atom_Å": 0.21, "wavenumbers_cm-1": "313i 44 60 62 64 72 85 127 163 185 218 234 253 300 353 360 374 436 450 478 483 493 503 518 536 544 558 584 654 666 672 683 745 770 871 922 951 1035 1056 1075 1098 1114 1134 1166 1170 1284 1400 2955", "structure_Å": "B1 0.00 0.00 0.70; H2 0.02 1.27 1.36; O3 0.44 -1.43 2.03; C4 -0.73 -2.15 2.02; C5 -0.76 -3.65 1.90; H6 -1.61 -4.09 2.46; C7 0.42 -4.59 1.82; O8 0.06 -5.93 1.61; C9 1.40 -4.56 3.02; F10 1.99 -3.37 3.17; F11 2.37 -5.50 2.90; F12 0.72 -4.84 4.16; C13 -1.65 -1.66 3.16; F14 -2.91 -2.16 3.05; F15 -1.16 -2.06 4.35; F16 -1.75 -0.31 3.20; Rh(s) -0.03 0.08 -1.82; Rh(s) -1.47 -1.36 0.13; Rh(s) -1.42 1.45 0.10; Rh(s) 1.43 -1.37 0.14; Rh(s) 1.37 1.47 0.11; Rh(s) -1.40 -3.94 -0.07; Rh(s) 1.30 -4.00 0.01; Rh(s) -1.39 -6.62 0.09; Rh(s) 1.34 -6.66 0.08"}}, "notes": ["Whatever has over nine atoms other than H is in a wider cell than the rest. Each energy is taken against its own cell's clean slab.", "Past the top further bonds part, to give hfac* + B* + H*, so the path doesn't end at the equation's products, and any backward rate follows only from detailed balance."], "run_times": ["a search for a fragment's poses with the learned potential PET-MAD (141 atoms): 1,572 s on 16 vCPUs (AMD EPYC).", "a search for a step's saddles with the learned potential PET-MAD (141 atoms): 2,845 s on 16 vCPUs (Intel Xeon).", "rev-vdW-DF2 search for a saddle and its ends in our DFT code, with the learned potential PET-MAD choosing the steps (141 atoms): 3,470 s on 16 vCPUs (Intel Xeon).", "rev-vdW-DF2 relaxation of a slab in our DFT code (125 atoms): 209 s on 16 vCPUs (Intel Xeon).", "a run of our DFT code that needed more memory, 2 runs (125 to 141 atoms): 651 to 912 s each on 16 vCPUs (AMD EPYC, Intel Xeon).", "rev-vdW-DF2 single point on a slab in our DFT code, with a search for lower electronic states, 2 runs (125 to 141 atoms): 670 to 1,073 s each on 32 vCPUs (Intel Xeon).", "r²SCAN+rVV10 single point on a slab in our DFT code, with a search for lower electronic states, 2 runs (125 to 141 atoms): 561 to 715 s each on 16 vCPUs (AMD EPYC, Intel Xeon).", "optB88-vdW single point on a slab in our DFT code, with a search for lower electronic states, 2 runs (125 to 141 atoms): 151 to 191 s each on 16 vCPUs (AMD EPYC).", "RPBE single point on a slab in our DFT code, with a search for lower electronic states, 2 runs (125 to 141 atoms): 161 to 285 s each on 16 vCPUs (AMD EPYC, Intel Xeon).", "rev-vdW-DF2 single point on a slab in our DFT code, with a search for lower electronic states (125 atoms): 210 s on 16 vCPUs (Intel Xeon).", "searches for saddles and their ends with a learned potential, and not DFT (141 atoms): 36 s on one shared H100.", "rev-vdW-DF2 force constants of an adsorbate by finite differences in our DFT code, 3 runs (141 atoms): 1,698 to 2,520 s each on 16 vCPUs (AMD EPYC, Intel Xeon)."]}